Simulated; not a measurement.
{"formula": "VNi2Pt2", "space_group": "C2/c", "property": "orbital make-up of the electronic states", "method": {"name": "r²SCAN, with Löwdin's projections of the states", "program": "our DFT code", "known_error": "In our tests on 61 crystals, our DFT code and VASP agreed within 0.05 eV on a centre and 1 point on a share nine times in ten, but another choice of orbitals often changes a share by 10 to 60% of itself, and typically moves a centre by 0.1 eV, or by 0.3 for an early metal's d and 0.7 for a metal's p."}, "notes": ["Our DFT code projects the states on free atoms' orbitals, made orthogonal by Löwdin's method, and our own script averages over energy, so counts and shares are approximate.", "A shell's centre is the mean energy of the middle 80% of its filled states, over all its element's atoms, and its marks are the means around their 10% and 90% points. Its count includes its share of the bonds, so a formally empty shell has one too.", "Energies are from the Fermi level, and states are counted down to −12 eV, or −17 for V 3d. A shell may have gaps between its marks, so its centre is a mean and needn't be a level. Weight in a distant band can pull a mark far out, and the centre too.", "Densities of states are of both spins, and are converged to about 5%, except beside narrow peaks and in dips. Those at the Fermi level are averaged over about 0.1 eV, so beside a steep edge they take in its tail.", "The rest of the states lies in shells that aren't named, such as most elements' outer s, or in no orbital, as between the atoms. Most metals' empty p shells aren't projected on, so their neighbours' counts and shares take in part of that weight.", "These states are calculated without spin–orbit coupling, which would split Pt 5d."], "caution": "The crystal's structure or ground state is in some doubt; see the notes after the results.", "values": {"filled_shells": {"V 3d": {"electrons_per_atom": 3.8, "centre_eV": -2.43, "lower_mark_eV": -5.6, "upper_mark_eV": -0.3}, "Ni 3d": {"electrons_per_atom": 8.8, "centre_eV": -1.79, "lower_mark_eV": -4.0, "upper_mark_eV": -0.5}, "Pt 5d": {"electrons_per_atom": 8.9, "centre_eV": -4.09, "lower_mark_eV": -6.0, "upper_mark_eV": -1.2}}, "states_at_the_fermi_level_per_eV_per_atom": 1.0, "mean_states_per_eV_per_atom_in_ranges_from_the_fermi_level": {"−1.5 to 0 eV": 1.5, "−0.3 to 0 eV": 1.26, "0 to 0.3 eV": 0.79, "0 to 1.5 eV": 1.0}, "shares_at_the_fermi_level_percent": {"Ni 3d": 41, "V 3d": 26, "Pt 5d": 21, "the rest": 11}, "states_at_the_fermi_level_per_eV_per_atom_of_its_element": {"V 3d": 1.3, "Ni 3d": 1.04, "Pt 5d": 0.54}}, "structure": {"cell": {"a": 9.014, "b": 4.559, "c": 6.712, "beta": 111.12}, "sites": [["V", "4e", 0, 0.1835, 0.25], ["Ni", "8f", 0.0944, 0.3464, 0.9443], ["Pt", "8f", 0.1884, 0.1577, 0.6462]], "relaxed_in": "r²SCAN", "starting_structure": "a calculated one from the Alexandria database"}, "ground_state": {"method": "r²SCAN", "program": "our DFT code", "energy_above_hull_meV_per_atom": 77, "magnetic_order": "ferrimagnetic", "kind_of_order_is_decided_in_this_method": false}, "notes_on_the_results": {"notes": ["Within 1.5 eV of the Fermi level the density of states, per eV and atom and averaged over about 0.1 eV, is highest (2.01) at the lower end of that range. Within 1.5 eV of the Fermi level it is lowest (0.65) at +0.50 eV.", "The remaining notes are on the crystal's structure and ground state.", "The magnetic order is undecided, since the lowest states are too close to rank with confidence. DFT often gives a metal weak moments that the real one lacks, so this one's may not be real.", "The moments vanish in a run with spin–orbit coupling, so the magnetic order that is given may exist only without it."]}, "run_times": {"this_property": ["Our DFT code, r²SCAN single point with density of states (10 atoms, 486 k-points, 2,816-point k-mesh for the density of states, spin-polarised): 1.8 min on 16 vCPUs (AMD EPYC)."]}}